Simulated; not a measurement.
{"formula": "La2SiO5", "space_group": "C2/c", "property": "point defect", "of": {"defect": "Zr on La's site", "site": ["La", "8f", 0.1461, 0.1235, 0.8313]}, "method": {"name": "r²SCAN supercell at one k-point, searched from several starting structures in PBEsol, corrected for its size, and set against HSE06's band edges", "program": "VASP 6.6.1, with our DFT code for the band edges and the permittivity, our DFT code for the search for higher spins, and pydefect 0.10.1 for the correction", "known_error": "Twenty donors' levels were 0.15 eV from measured ones on average, but the seven deeper than 0.1 eV were 0.4 off and the worst 1.4; formation energies were 0.5 eV off for Schottky and Frenkel pairs, nearly all in halides, and a like calculation of neutral oxygen vacancies was 0.8 eV off."}, "notes": ["Charges from +1 to −1 were calculated, in a supercell of 96 atoms whose images lie 11.1 Å apart. There, at one mean-value k-point, away from Γ, VASP relaxed twelve defect structures with PBEsol, and then, with r²SCAN, the best at each charge that the defect held. A relaxation stops, often at its first step in the second functional, once it is predicted to gain under 4 meV more in the first or 8 meV in the second, and that gain is counted. One that runs out of steps may have up to 50 meV left. The size correction (after Kumagai and Oba) uses a static permittivity of 13 to 22 by axis. Of two sites it is on the one that is lowest at a charge of +1, by 0.58 eV in PBEsol. Its other charges were started only there, and on another site its levels may differ.", "The remaining notes are on the crystal's structure and ground state.", "The gap in r²SCAN is typically 20 to 30% too narrow, by our tests."], "caution": "Some of these results are doubtful; see the notes after them.", "structure": {"cell": {"a": 14.846, "b": 7.052, "c": 11.072, "beta": 121.6}, "sites": [["La", "8f", 0.0369, 0.2495, 0.4628], ["La", "8f", 0.1461, 0.1235, 0.8313], ["Si", "8f", 0.1787, 0.4153, 0.3126], ["O", "8f", 0.0167, 0.0891, 0.8947], ["O", "8f", 0.0964, 0.5143, 0.1589], ["O", "8f", 0.118, 0.2203, 0.3124], ["O", "8f", 0.1913, 0.4448, 0.9386], ["O", "8f", 0.2067, 0.13, 0.6649]], "relaxed_in": "r²SCAN", "starting_structure": "a calculated one from the Alexandria database"}, "values": {"host_band_gap_eV": 6.28, "stable_charges": [1, 0, -1], "transition_levels": [{"charges": "+1/0", "above_valence_band_eV": 5.34, "below_conduction_band_eV": 0.94}, {"charges": "0/-1", "above_valence_band_eV": 5.73, "below_conduction_band_eV": 0.55}], "formation_energy_with_fermi_level_at_valence_band_top_eV": {"+1": -3.63, "0": 1.71, "-1": 7.45}, "formation_energy_with_fermi_level_in_mid_gap_eV": -0.49, "growth_for_these_energies": {"favours_the_defect": "most", "chemical_potentials_from_elements_at_0_K_eV": {"Zr": -1.83, "La": -2.24}, "in_equilibrium_with": ["solid La₂Si₂O₇ from the Materials Project", "solid ZrSi from the Materials Project", "solid La₂Zr₂O₇ from the Materials Project"]}, "unpaired_electrons": {"+1": 0, "0": 1, "-1": 2}, "capture_of_a_carrier": {"charge_before": 0, "captures": "hole", "zero_phonon_line_eV": 5.34, "relaxation_energy_eV": null, "mean_phonon_energy_meV": null, "huang_rhys_factor": null, "classical_barrier_to_nonradiative_capture_eV": null, "emission_peak_if_radiative_eV": null, "emission_width_at_300_K_eV": null}}, "ground_state": {"method": "r²SCAN", "program": "our DFT code", "energy_above_hull_meV_per_atom": 23, "magnetic_order": "none"}, "notes_on_the_results": {"notes": ["Aligned by the mean electrostatic potential, HSE06's valence-band top lies 0.73 eV below r²SCAN's, and its conduction-band bottom 0.41 eV above r²SCAN's, whose gap is 5.15 eV with the supercell's settings. Unless it is said below, a deep level stays put while those edges move, so its depth changes by that edge's shift.", "At a charge of +1, it has 6 O at 2.06 to 2.20 Å, where La had 6 O at 2.38 to 2.48 Å. At a charge of 0, with one unpaired electron and 75% of the atoms' spin on one Zr, it has 6 O at 2.13 to 2.28 Å, where La had 6 O at 2.38 to 2.48 Å. At a charge of −1, with two unpaired electrons and 64% of the atoms' spin on one Zr, it has 6 O at 2.18 to 2.46 Å, where La had 6 O at 2.38 to 2.48 Å.", "Where a closed shell's last filled and first empty orbitals lay close in energy and were at least partly localised, our DFT code relaxed it in r²SCAN both without spin and as a triplet. For the charge of −1, where they lay 0.50 eV apart, the triplet was then relaxed in VASP too, and there it lies 0.30 eV lower than the closed shell, and so takes its place. No state with opposed spins and no net moment was sought.", "At a charge of 0 the defect can capture a hole from the valence-band top, which frees 5.34 eV. The energy that the atoms then give to phonons is too sensitive to the small forces that were left on the initial structure, so it isn't given, and nor is what follows from it. Any error in HSE06's gap passes into these energies. Transitions within Zr's own d or f shells weren't calculated. The hole is taken from its band's edge, though by this method it first traps itself in this crystal, by 0.94 eV, which would lower the zero-phonon line by as much.", "Where Zr has a partly filled d or f shell, its levels are less sure, since r²SCAN misplaces such a shell. Much of the conduction-band bottom lies on La, whose 4f levels r²SCAN misplaces, so the defect's levels are less sure than usual.", "O₂ is taken as no richer than at 1000 K and 1 bar, and all else is at 0 K. With the Fermi level less than 3.63 eV above the valence-band top its energy is below zero, so it would form until it had pushed the Fermi level back.", "Each charge's spin was chosen at a k-point that splits degenerate levels, and in PBEsol unless another came close there or a triplet was run as above, so a higher one may be the true one. Only the nearest neighbours are listed, so longer bonds may be left out. HSE06 often makes so wide a gap too narrow, by a few tenths of an eV or, in the widest, by over 2 eV, so levels may lie further from one edge or both than is given, and one just inside the true gap may be missed. The edges' error also passes into the formation energies of charged states, and of those with a shallow or localised carrier.", "The remaining notes are on the crystal's structure and ground state.", "The crystal lies 23 meV per atom above another structure of this formula, one from the Materials Project in space group P2_1/c."]}, "run_times": {"this_property": ["Our DFT code, r²SCAN single point (32 atoms, 24 k-points): 18 s on 4 vCPUs (AMD EPYC).", "Our DFT code, HSE06 single point with band energies (32 atoms, 12 k-points, bands at 1 k-point): 3.1 min on 16 vCPUs (AMD EPYC).", "Our DFT code, r²SCAN single point with band energies (32 atoms, 45 k-points, bands at 4 k-points): 12 s on 16 vCPUs (AMD EPYC).", "Our DFT code, r²SCAN DFPT Γ-point phonons, permittivity and Born charges with their ground state (32 atoms, 24 k-points, further k-points of its own for the field's response): 1.7 min on 16 vCPUs (AMD EPYC).", "pydefect, finite-size charge corrections, 15 runs: 2 to 4 s each on 4 vCPUs, summing to 38 s.", "Our DFT code, r²SCAN relaxation of a supercell's atoms, to compare its spins (96 atoms, 1 k-point, 3 steps): 3.0 min on 4 vCPUs (Intel Xeon).", "Our DFT code, r²SCAN relaxation of a supercell's atoms, to compare its spins (96 atoms, 1 k-point, spin-polarised, 7 steps): 7.7 min on 16 vCPUs (Intel Xeon).", "Its runs, timed or not, include those on the perfect crystal, and any on an element, but not those behind its hull of competing phases."]}}